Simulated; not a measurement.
{"material": "amorphous Si₄₄H₃₀C₁₉O₇ at 2.209 g/cm³", "nominal_atomic_percent": {"C": 19.0, "H": 30.0, "O": 7.0, "Si": 44.0}, "how_its_cells_were_made": "Learned potentials (NEPs) cooled 6 melts of about 126 atoms (starting temperature 3100 to 3600 K) at 6.7 to 31 K/ps, at the stated density. Of several coolings of each, the amorphous one of lowest energy was annealed by the learned potential PET-MAD. The amorphous ones were 1 from NEP89 and 5 from the NEP fitted to PBEsol. VASP, in r²SCAN+rVV10 without spin, then relaxed each glass's atoms at 0 K. Springs hindered gas molecules from forming while it was hot, and O from bonding to C or H. The density is an input. So fast a quench leaves far more dangling bonds than a real film has, and the composition may really crystallise or unmix.", "cell": "Number 2 of 6. One cell's values scatter about the glass's.", "atoms_in_the_cell": {"C": 24, "H": 38, "O": 9, "Si": 56}, "structure": {"method": "A learned potential's quench, last relaxed in r²SCAN+rVV10 by our DFT code.", "cubic_cell_side_angstrom": 11.538, "positions_angstrom": {"C": [[7.97, 10.92, 4.38], [7.55, 10.26, 3.07], [10.16, 6.5, 0.39], [2.19, 4.2, 2.26], [10.68, 4.06, 11.53], [9.59, 4.9, 2.1], [2.83, 0.16, 1.53], [10.51, 1.68, 4.85], [0.41, 4.53, 10.85], [2.05, 6.64, 10.01], [10.72, 7.07, 10.81], [0.2, 6.1, 7.87], [9.78, 3.58, 2.73], [5.43, 4.44, 3.59], [10.09, 5.15, 0.84], [3.33, 3.62, 1.41], [5.09, 1.34, 2.78], [1.86, 9.05, 0.17], [10.87, 4.97, 5.25], [9.05, 5.94, 3.02], [4.87, 5.33, 4.7], [8.6, 9.32, 2.47], [0.87, 4.64, 5.32], [3.26, 5.88, 7.16]], "H": [[6.53, 4.5, 3.55], [1.25, 3.68, 2.12], [10.96, 3.23, 0.64], [3.04, 3.09, 5.44], [8.3, 5.51, 3.69], [8.08, 8.47, 2.02], [9.64, 7.18, 1.06], [10.78, 3.24, 2.45], [2.31, 6.46, 11.07], [7.26, 11.02, 2.33], [5.99, 1.94, 2.83], [2.22, 0.07, 2.42], [2.04, 5.26, 2.03], [7.03, 11.26, 4.87], [6.64, 9.69, 3.27], [8.31, 10.59, 0.25], [1.1, 4.88, 0.09], [8.59, 6.8, 2.54], [0.17, 6.57, 3.15], [3.69, 11.02, 1.69], [4.59, 1.37, 3.75], [7.55, 0.79, 11.14], [3.11, 3.8, 0.34], [3.87, 10.3, 4.25], [1.43, 5.26, 4.61], [0.58, 11.33, 11.49], [7.24, 6.08, 0.95], [5.39, 0.31, 2.62], [6.53, 3.42, 5.53], [3.79, 5.47, 4.52], [5.96, 4.11, 0.95], [2.58, 8.59, 0.85], [7.47, 2.47, 1.53], [9.27, 8.92, 3.23], [5.22, 3.41, 3.84], [0.86, 8.72, 0.47], [2.46, 4.13, 3.31], [0.91, 3.68, 10.39]], "O": [[1.58, 1.87, 3.95], [0.25, 11.0, 3.63], [3.96, 8.63, 2.34], [0.01, 1.3, 1.99], [6.06, 7.44, 3.21], [3.85, 7.8, 4.83], [1.75, 8.92, 3.75], [4.57, 6.24, 1.42], [6.04, 8.53, 0.79]], "Si": [[0.16, 1.59, 6.65], [5.8, 2.6, 9.34], [10.37, 10.52, 9.26], [0.83, 9.65, 8.41], [3.03, 7.63, 6.62], [2.38, 3.35, 8.46], [0.33, 6.06, 9.77], [9.5, 10.08, 1.01], [7.53, 4.04, 9.78], [7.84, 2.75, 5.53], [3.34, 9.02, 3.77], [6.69, 0.35, 8.28], [1.08, 1.54, 9.01], [9.65, 3.18, 10.14], [6.61, 5.39, 8.0], [9.93, 8.76, 10.69], [8.51, 1.82, 7.53], [10.31, 0.73, 1.03], [10.51, 8.4, 5.36], [4.79, 4.89, 6.57], [4.44, 2.79, 7.47], [7.17, 5.97, 11.0], [10.55, 6.43, 4.09], [8.76, 2.07, 2.13], [2.26, 8.5, 9.98], [3.22, 5.51, 9.09], [1.56, 5.03, 7.05], [3.84, 1.77, 1.44], [10.25, 3.28, 7.94], [6.4, 0.01, 10.6], [6.75, 8.28, 6.31], [0.19, 1.09, 3.6], [4.71, 9.07, 7.37], [5.19, 7.68, 1.85], [5.28, 6.27, 9.73], [4.56, 1.37, 10.81], [5.26, 0.86, 6.43], [1.99, 10.89, 0.08], [4.54, 8.5, 9.56], [4.86, 4.63, 1.79], [6.28, 9.23, 10.81], [0.52, 7.79, 7.07], [5.48, 7.09, 4.7], [0.67, 9.81, 4.66], [8.77, 1.06, 4.26], [10.68, 1.08, 10.31], [8.51, 9.72, 5.71], [3.61, 11.13, 7.39], [8.23, 6.95, 7.61], [9.87, 3.49, 4.62], [8.83, 11.05, 7.61], [2.93, 0.17, 9.61], [1.57, 2.85, 5.31], [10.19, 5.41, 7.03], [7.99, 7.87, 9.85], [1.41, 10.99, 6.56]]}}, "density": {"method": "It's an input.", "g_per_cm3": 2.21}, "pressure": {"method": "The static pressure at that density, in r²SCAN+rVV10 by our DFT code.", "known_error": "It was within 1.5 GPa of VASP's in 19 films. It depends on the quench, and isn't a prediction of a deposited film's stress.", "gpa": 2.8}, "thermal_conductivity": {"method": "Calculated by the harmonic theory of Allen and Feldman, in r²SCAN+rVV10 without spin, by our plane-wave PAW DFT code. That relaxed the cell's atoms again at its volume, to 0.003 eV/Å, and found its force constants by perturbation theory, at 500 eV and the k-point (¼, ¼, ¼). They were interpolated to 4×4×4 wavevectors. The long-ranged forces of the Born charges are left out in this cell, and the levels there are smeared by 0.05 eV. A mode's diffusivity sums its couplings to the others by the heat flux, and we gave that sum's delta function a Gaussian's standard deviation of 1.3 meV, which is four spacings of the lower half of the modes. The modes have Bose–Einstein statistics, and the structure is frozen at every temperature. Anharmonicity, the long free paths of sound waves, any electrons' heat and a film's interfaces are left out.", "known_error": "It failed its check, and can read far too low. For 17 films of silicon nitride, silicon and carbon at room temperature, it gave a median 0.7 of the measured value, and 0.4 to 1.0 for eight in ten. It told them apart no better than one constant does. Hydrogenated silicon came out at a third of the measured value, and a bulk diamond-like carbon at under a tenth. Three carbon films read 0.8 to 1.5 at room temperature, and 0.4 to 0.9 at 100 K.", "at_300_k_w_per_m_k": 0.625, "along_x_y_and_z_at_300_k_w_per_m_k": [0.524, 0.718, 0.633], "by_temperature_w_per_m_k": {"100 K": 0.352, "150 K": 0.473, "200 K": 0.547, "250 K": 0.594, "300 K": 0.625, "400 K": 0.661, "500 K": 0.681, "600 K": 0.692}, "notes_on_the_results": {"cautions": ["Its response to a field was very uneven, or off by over 10% by the program's estimate, so it was run again without the field."]}}, "run_times": ["r²SCAN+rVV10 relaxation, perturbation theory with a field and Allen–Feldman sums in our DFT code (127 atoms): 922 s on 16 vCPUs (AMD EPYC).", "r²SCAN+rVV10 relaxation, perturbation theory and Allen–Feldman sums in our DFT code (127 atoms): 806 s on 16 vCPUs (AMD EPYC)."]}